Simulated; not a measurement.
{"formula": "CdSnAs2", "space_group": "I-42d", "property": "cell", "units": {"volume": "Å³ per atom", "a": "Å", "c": "Å"}, "notes": ["A calculated cell leaves out zero-point and thermal expansion, unless its method names them.", "The starting structure is a calculated one from the Materials Project, with 8 atoms in the primitive cell.", "A method without structure_from relaxed the crystal itself. Its time sums all of its runs on this crystal, with any search of magnetic orders. A method with structure_from starts from that ground state, whose runs its time leaves out, and so does one with relaxed_again_from, which then relaxes the crystal by its own method. Runs on elements and free atoms, which many crystals share, are mostly left out too. Machines differ, so like runs' times can differ severalfold. K-points are counted before symmetry."], "calculated": {"the local density approximation": [{"method": "LDA", "program": "our DFT code", "values": {"volume": 27.09, "a": 6.038, "c": 11.89}, "vCPU_hours": 0.19, "longest_run": "Our DFT code, LDA single point (8 atoms, 75 k-points, spin-polarised): 22 s on 4 vCPUs (Intel Xeon)"}], "GGAs": [{"method": "AM05", "program": "VASP 6.6.1", "values": {"volume": 28.16, "a": 6.121, "c": 12.025}}, {"method": "BLYP", "program": "our DFT code", "values": {"volume": 31.37, "a": 6.346, "c": 12.464}, "vCPU_hours": 0.25, "longest_run": "Our DFT code, BLYP single point with band energies (8 atoms, 5×5×5 k-mesh, bands at 302 k-points): 28 s on 16 vCPUs (Intel Xeon)"}, {"method": "PBE", "program": "VASP 6.6.1", "values": {"volume": 29.43, "a": 6.216, "c": 12.187}}, {"method": "PBE", "program": "our DFT code", "values": {"volume": 29.42, "a": 6.215, "c": 12.184}, "vCPU_hours": 0.22, "longest_run": "Our DFT code, PBE relaxation (8 atoms, 75 k-points, 5 steps): 34 s on 4 vCPUs (Intel Xeon)"}, {"method": "PBEsol", "program": "our DFT code", "values": {"volume": 27.96, "a": 6.109, "c": 11.988}, "vCPU_hours": 0.2, "longest_run": "Our DFT code, PBEsol relaxation (8 atoms, 75 k-points, 4 steps): 27 s on 4 vCPUs (Intel Xeon)"}, {"method": "PBEsol", "program": "VASP 6.6.1", "values": {"volume": 27.96, "a": 6.107, "c": 11.996}}, {"method": "revPBE", "program": "our DFT code", "values": {"volume": 30.16, "a": 6.27, "c": 12.276}, "vCPU_hours": 0.22, "longest_run": "Our DFT code, revPBE relaxation (8 atoms, 75 k-points, 5 steps): 37 s on 4 vCPUs (Intel Xeon)"}, {"method": "RPBE", "program": "our DFT code", "values": {"volume": 30.46, "a": 6.291, "c": 12.312}, "vCPU_hours": 0.28, "longest_run": "Our DFT code, RPBE single point with band energies (8 atoms, 5×5×5 k-mesh, bands at 303 k-points): 33 s on 16 vCPUs (Intel Xeon)"}], "GGAs with dispersion forces": [{"method": "BEEF-vdW", "program": "VASP 6.6.1", "values": {"volume": 30.14, "a": 6.269, "c": 12.268}}, {"method": "optB86b-vdW", "program": "VASP 6.6.1", "values": {"volume": 28.58, "a": 6.155, "c": 12.07}}, {"method": "optB88-vdW", "program": "VASP 6.6.1", "values": {"volume": 29.13, "a": 6.194, "c": 12.151}}, {"method": "PBE+D3", "program": "our DFT code", "values": {"volume": 28.24, "a": 6.133, "c": 12.011}, "vCPU_hours": 0.18, "longest_run": "Our DFT code, PBE+D3 relaxation (8 atoms, 75 k-points, 4 steps): 26 s on 4 vCPUs (Intel Xeon)"}, {"method": "rev-vdW-DF2", "program": "VASP 6.6.1", "values": {"volume": 28.77, "a": 6.168, "c": 12.1}}, {"method": "revPBE+D3", "program": "our DFT code", "values": {"volume": 27.83, "a": 6.109, "c": 11.933}, "vCPU_hours": 0.19, "longest_run": "Our DFT code, revPBE+D3 relaxation (8 atoms, 75 k-points, 4 steps): 30 s on 4 vCPUs (Intel Xeon)"}, {"method": "rVV10", "program": "VASP 6.6.1", "values": {"volume": 29.87, "a": 6.245, "c": 12.255}}, {"method": "vdW-DF-cx", "program": "VASP 6.6.1", "values": {"volume": 28.12, "a": 6.122, "c": 12.006}}, {"method": "vdW-DF2", "program": "VASP 6.6.1", "values": {"volume": 32.27, "a": 6.408, "c": 12.575}}, {"method": "vdW-DF3-opt2", "program": "VASP 6.6.1", "values": {"volume": 28.63, "a": 6.157, "c": 12.084}}], "meta-GGAs": [{"method": "LAK", "program": "VASP 6.6.1", "values": {"volume": 30.15, "a": 6.271, "c": 12.268}}, {"method": "MS2", "program": "VASP 6.6.1", "values": {"volume": 28.33, "a": 6.132, "c": 12.058}}, {"method": "OFR2", "program": "VASP 6.6.1", "values": {"volume": 27.86, "a": 6.105, "c": 11.962}}, {"method": "r²SCAN", "program": "our DFT code", "values": {"volume": 28.37, "a": 6.142, "c": 12.03}, "vCPU_hours": 0.29, "longest_run": "Our DFT code, r²SCAN single point (8 atoms, 392 k-points): 25 s on 4 vCPUs (Intel Xeon)"}, {"method": "r²SCAN", "program": "VASP 6.6.1", "values": {"volume": 28.4, "a": 6.147, "c": 12.026}}, {"method": "r²SCAN", "program": "ABINIT 10.8.3", "values": {"volume": 28.41, "a": 6.149, "c": 12.023}}, {"method": "r²SCAN+D3", "program": "our DFT code", "values": {"volume": 27.92, "a": 6.112, "c": 11.959}, "vCPU_hours": 0.31, "longest_run": "Our DFT code, r²SCAN+D3 relaxation (8 atoms, 200 k-points, 4 steps): 46 s on 4 vCPUs (AMD EPYC)"}, {"method": "r²SCAN+D4", "program": "our DFT code", "values": {"volume": 28.04, "a": 6.12, "c": 11.978}, "vCPU_hours": 0.32, "longest_run": "Our DFT code, r²SCAN+D4 relaxation (8 atoms, 200 k-points, 4 steps): 45 s on 4 vCPUs (AMD EPYC)"}, {"method": "r²SCAN+rVV10", "program": "our DFT code", "values": {"volume": 27.97, "a": 6.116, "c": 11.964}, "vCPU_hours": 0.4, "longest_run": "Our DFT code, r²SCAN+rVV10 single point (8 atoms, 432 k-points): 29 s on 4 vCPUs (Intel Xeon)"}, {"method": "SCAN", "program": "VASP 6.6.1", "values": {"volume": 28.21, "a": 6.127, "c": 12.026}}], "hybrid functionals": [{"method": "B3LYP", "program": "our DFT code", "values": {"volume": 29.89, "a": 6.251, "c": 12.237}, "vCPU_hours": 3.2, "longest_run": "Our DFT code, B3LYP single point with band energies (8 atoms, 75 k-points, bands at 10 k-points): 3.6 min on 16 vCPUs (AMD EPYC)"}, {"method": "HSE06", "program": "our DFT code", "values": {"volume": 28.38, "a": 6.145, "c": 12.025}, "vCPU_hours": 2.6, "longest_run": "Our DFT code, HSE06 relaxation (8 atoms, 75 k-points, 4 steps): 3.5 min on 16 vCPUs (Intel Xeon)"}, {"method": "HSE06", "program": "VASP 6.6.1", "values": {"volume": 28.47, "a": 6.163, "c": 11.995}}, {"method": "HSE06+D3", "program": "our DFT code", "values": {"volume": 27.16, "a": 6.058, "c": 11.841}, "vCPU_hours": 1.5, "longest_run": "Our DFT code, HSE06+D3 relaxation (8 atoms, 75 k-points, 4 steps): 2.1 min on 16 vCPUs (AMD EPYC)"}, {"method": "HSEsol", "program": "our DFT code", "values": {"volume": 27.51, "a": 6.079, "c": 11.908}, "vCPU_hours": 1.8, "longest_run": "Our DFT code, HSEsol relaxation (8 atoms, 75 k-points, 4 steps): 2.4 min on 16 vCPUs (AMD EPYC)"}, {"method": "PBE0", "program": "our DFT code", "values": {"volume": 28.3, "a": 6.14, "c": 12.011}, "vCPU_hours": 1.1, "longest_run": "Our DFT code, PBE0 single point with band energies (8 atoms, 75 k-points, bands at 3 k-points): 72 s on 16 vCPUs (AMD EPYC)"}, {"method": "r²SCAN0", "program": "our DFT code", "values": {"volume": 27.82, "a": 6.107, "c": 11.934}, "vCPU_hours": 1.7, "longest_run": "Our DFT code, r²SCAN0 relaxation (8 atoms, 75 k-points, 5 steps): 4.2 min on 16 vCPUs (Intel Xeon)"}, {"method": "r²SCANh", "program": "our DFT code", "values": {"volume": 28.12, "a": 6.127, "c": 11.985}, "vCPU_hours": 2.4, "longest_run": "Our DFT code, r²SCANh relaxation (8 atoms, 75 k-points, 4 steps): 4.2 min on 16 vCPUs (Intel Xeon)"}]}, "without_a_value": [{"methods": ["revTPSS in VASP"], "why": "Our set-up doesn't run it."}, {"methods": ["r²SCAN-L in VASP"], "why": "Our set-up doesn't run it."}]}